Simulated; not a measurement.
{"formula": "Sr2ScHfO6", "space_group": "C2/m", "property": "plasma frequency and Fermi velocity", "method": {"name": "r²SCAN", "program": "The DFT code and BoltzTraP2 26.3.1", "known_error": "In our tests on 28 metals, its plasma frequencies missed the measured ones by 13% in the median and were mostly too high, most of all in the magnets Fe and FeSn, at 1.7 and 2.6 times the measured."}, "notes": ["BoltzTraP2 interpolated the bands from 1098 irreducible k-points. The sums over the Fermi surface are at 300 K, without spin–orbit coupling. The plasma frequency is Drude's, unscreened. All electrons are taken to have one mean free path λ, which isn't calculated. Correlations that make electrons heavier are left out.", "These are the figures of the magnetic order that is given, and can change much with that order.", "The remaining notes are on the crystal's structure and ground state.", "r²SCAN can give a metal moments that are too large, or that the real one lacks, and can choose the wrong order."], "caution": "The crystal's structure or ground state is in some doubt; see the notes after the results.", "structure": {"cell": {"a": 10.007, "b": 5.782, "c": 5.815, "beta": 125.44}, "sites": [["Sr", "4i", 0.2502, 0, 0.7581], ["Sc", "2a", 0, 0, 0], ["Hf", "2d", 0, 0.5, 0.5], ["O", "4i", 0.2514, 0, 0.3249], ["O", "8j", 0.0397, 0.2509, 0.7882]], "relaxed_in": "r²SCAN", "starting_structure": "a calculated one from the Alexandria database"}, "values": {"plasma_frequency_eV": 1.59, "rms_fermi_velocity_1e5_m_per_s": 1.41, "resistivity_times_mean_free_path_1e-16_ohm_m2": 29.2, "lowest_plasma_frequency_eV": 1.5, "highest_plasma_frequency_eV": 1.69, "resistivity_times_mean_free_path_along_best_axis_1e-16_ohm_m2": 26.7, "resistivity_times_mean_free_path_along_worst_axis_1e-16_ohm_m2": 31.1, "spin_polarisation_of_current_percent": -100}, "ground_state": {"method": "r²SCAN", "program": "dft", "energy_above_hull_meV_per_atom": 84, "magnetic_order": "ferromagnetic"}, "notes_on_the_results": {"notes": ["The plasma frequency is 1.69 eV along b, 1.58 at 7° from c and 1.50 at 7° from the normal to the bc plane, with a root mean square of 1.59.", "The resistivity times λ is 26.7 × 10⁻¹⁶ Ω m² along b, 30.1 at 15° from a and 31.1 at 15° from the normal to the ab plane, with a harmonic mean of 29.2.", "The mean plasma frequency is 0.02 eV for the majority spin and 1.59 eV for the minority spin, which add in squares. In these sums the two spins have 0.00 and 0.67 states per eV and atom. With one relaxation time, the current's spin polarisation is 100%, in favour of the minority spin.", "The remaining notes are on the crystal's structure and ground state.", "The crystal's carriers and moments are those of holes in its anions' p bands. A functional without exact exchange spreads such holes too far, and so can a hybrid on the same symmetric structure. A real crystal would probably trap them, on single anions or in bonds between two, and not be a magnetic metal."]}, "run_times": {"this_property": ["r²SCAN single point with band energies, 6 runs (10 atoms, 9×9×9 k-mesh, spin-polarised): from 27 s (bands at 150 k-points) to 36 s (bands at 320 k-points) on 16 vCPUs (AMD EPYC), summing to 3.2 min.", "BoltzTraP2, band interpolation and Boltzmann transport, 3 runs (10 atoms, 14 bands): from 7 s (150 irreducible k-points) to 9 s (1,098 irreducible k-points) on 4 vCPUs (AMD EPYC), summing to 23 s.", "Together these used 53 vCPU-minutes."]}}